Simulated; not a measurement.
{"formula": "CaGa2Sb2O7", "space_group": "R32", "property": "effective masses", "method": {"name": "r²SCAN without spin–orbit coupling or phonons, as the bare bands' conductivity masses, averaged over each edge's carriers at 300 K", "program": "The DFT code and BoltzTraP2 26.3.1", "known_error": "In our tests against HSE06 with spin–orbit coupling, r²SCAN's mean masses were 8% off for the electrons of 12 semiconductors and 13% off for the holes of nine, which were mostly too light."}, "notes": ["A carrier's mass is the harmonic mean over directions.", "The distance to the next band is the least at one k-point, among the states within 0.1 eV of the edge.", "Values are capped at 50 mₑ. A heavier mass is only rough, and the interpolation's noise can make it far too light.", "Coordinates of k are in the reciprocal axes of the conventional cell.", "The remaining notes are on the crystal's structure and ground state.", "The gap in r²SCAN is typically 20 to 30% too narrow, by our tests."], "structure": {"cell": {"a": 5.334, "c": 23.166}, "sites": [["Ca", "3a", 0, 0, 0], ["Ga", "6c", 0, 0, 0.4221], ["Sb", "6c", 0, 0, 0.2237], ["O", "3b", 0, 0, 0.5], ["O", "18f", 0.0115, 0.6446, 0.9361]], "relaxed_in": "r²SCAN", "starting_structure": "a calculated one, made by putting other elements into a structure from the Materials Project or the Crystallography Open Database and relaxing it with the learned potential PET-OMat"}, "values": {"electron_mass_mₑ": 0.93, "electron_masses_by_direction_mₑ": {"in the ab plane": 0.62, "along c": "over 50"}, "electron_density_of_states_mass_mₑ": 3.6, "effective_density_of_conduction_states_at_300_K_per_cm3": 1.7e+20, "conduction_bottom_at": "near k = (0.34, 0.34, 0)", "distance_to_the_next_conduction_band_eV": 1.19, "hole_mass_mₑ": 2.6, "hole_masses_by_direction_mₑ": {"in the ab plane": 3.2, "along c": 1.9}, "hole_density_of_states_mass_mₑ": 3.7, "effective_density_of_valence_states_at_300_K_per_cm3": 1.8e+20, "valence_top_at": "Γ", "distance_to_the_next_valence_band_eV": 0.26}, "ground_state": {"method": "r²SCAN", "program": "dft", "energy_above_hull_meV_per_atom": 56, "magnetic_order": "none"}, "notes_on_the_results": {"notes": ["Electrons, whose edge lies at a point near k = (0.34, 0.34, 0): 0.62 mₑ in the ab plane and 130 along c, with a harmonic mean of 0.93. Their density-of-states mass, with all bands and valleys, is 3.58 mₑ. At the edge's own wavevector, the next band lies 1.49 eV higher. Among the states within 0.1 eV of the edge, that vertical distance falls to about 1.19 eV."]}, "run_times": {"this_property": ["r²SCAN single point with band energies, 2 runs (12 atoms, 49 k-points): 10 s (bands at 1 k-point) and 15 s (bands at 40 k-points) on 4 vCPUs (AMD EPYC).", "r²SCAN single point with band energies, 4 runs (12 atoms, 49 k-points): from 14 s (bands at 320 k-points) to 20 s (bands at 243 k-points) on 16 vCPUs (AMD EPYC), summing to 69 s.", "BoltzTraP2, band interpolation and Boltzmann transport (12 atoms, 3 bands, 505 irreducible k-points): 6 s on 4 vCPUs (AMD EPYC).", "Together these used 20 vCPU-minutes."]}}